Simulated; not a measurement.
{"series": "Ir(cod)* → Ir* + cod* (cod is 1,5-cyclooctadiene, C8H12), on the clean faces of conductors", "what_changes": "the face", "about": "These values are gathered from the members' own records, and the series may have further members that aren't given here. A pair of members is compared in the methods that have both. The methods disagree on it if two put it in opposite orders, each by more than any stated margin, and it's otherwise too close to tell if one is within that margin. Signs are counted likewise. A percentage is null where the mean size is within the margin. Agreement between methods doesn't show that they're right.", "quantities": [{"quantity": "the reaction's energy, in eV", "methods_and_checks": ["Plane-wave PAW DFT. rev-vdW-DF2 made the structures and vibrations, from starts that learned potentials proposed, and r²SCAN+rVV10, optB88-vdW and RPBE are single points on those structures. optB88-vdW is close kin to rev-vdW-DF2, so their agreement shows little, and RPBE has no dispersion, so it binds large fragments too weakly. A star marks what is adsorbed. Each fragment is alone in its cell on a clean face, where a film that grows is crowded and rough. Energies are electronic, with no zero-point energy unless they say so. Against 9 binding energies of H, O and small molecules on Ru, Rh and Ir, derived from measurements, the mean absolute error was 0.33 eV (29% of the mean size) in rev-vdW-DF2, 0.49 (43%) in r²SCAN+rVV10, 0.33 (29%) in optB88-vdW and 0.29 (25%) in RPBE. In rev-vdW-DF2, all of them were too strong. RPBE's error is mostly that of NH₃ and two alkanes, which it binds too weakly or not at all. In rev-vdW-DF2, 7 differences between them of over 0.2 eV (0.61 on average) were 25% off, and 100% had the right sign. So rev-vdW-DF2 missed our pass mark (0.2 eV and 25%, with differences under 50% off and 85% right in sign). Trends between faces are barely tested. No measured case had a halogen, a precursor or a large ligand, or was on Mo or a compound. In all 26 whole reactions that were checked against tabulated enthalpies (of metal halides, carbonyls and RuO₄), all four methods put the way from the gaseous precursor to the film too far uphill, by a mean 1.6 to 1.9 eV a molecule (47% to 57% of the mean size). Their spread doesn't show this error, and how it's shared among the steps is unknown."], "members": [{"member": "Ir(100)", "rev-vdW-DF2": 0.47, "r²SCAN+rVV10": 0.44, "optB88-vdW": 0.5, "RPBE": 1.15}, {"member": "Ir(111)", "rev-vdW-DF2": 1.39, "r²SCAN+rVV10": 1.34, "optB88-vdW": 1.45, "RPBE": 2.2}, {"member": "Ir(211)", "rev-vdW-DF2": 0.15, "r²SCAN+rVV10": 0.09, "optB88-vdW": 0.15, "RPBE": 0.26}, {"member": "IrAl(110)", "rev-vdW-DF2": 1.29, "r²SCAN+rVV10": 1.27, "optB88-vdW": 1.39, "RPBE": 1.78}, {"member": "IrSi(011)", "rev-vdW-DF2": 1.41, "r²SCAN+rVV10": 1.38, "optB88-vdW": 1.43, "RPBE": 1.81}], "agreement": {"margin": 0.05, "all methods but RPBE": {"on_each_member's_sign": {"agree": 5, "disagree": 0}, "on_each_pair's_order": {"agree": 8, "disagree": 0, "too_close_to_tell": 2}}, "all methods": {"on_each_member's_sign": {"agree": 5, "disagree": 0}, "on_each_pair's_order": {"agree": 8, "disagree": 0, "too_close_to_tell": 2}}, "r²SCAN+rVV10 against rev-vdW-DF2": {"on_each_member's_sign": {"agree": 5, "disagree": 0}, "on_each_pair's_order": {"agree": 9, "disagree": 0, "too_close_to_tell": 1}, "mean_difference": -0.038, "mean_absolute_difference_as_percent_of_the_mean_size": 4.0, "mean_absolute_difference_in_changes_between_members_as_percent_of_their_mean_size": 2.9}, "optB88-vdW against rev-vdW-DF2": {"on_each_member's_sign": {"agree": 5, "disagree": 0}, "on_each_pair's_order": {"agree": 8, "disagree": 0, "too_close_to_tell": 2}, "mean_difference": 0.042, "mean_absolute_difference_as_percent_of_the_mean_size": 4.5, "mean_absolute_difference_in_changes_between_members_as_percent_of_their_mean_size": 7.0}, "RPBE against rev-vdW-DF2": {"on_each_member's_sign": {"agree": 5, "disagree": 0}, "on_each_pair's_order": {"agree": 8, "disagree": 0, "too_close_to_tell": 2}, "mean_difference": 0.498, "mean_absolute_difference_as_percent_of_the_mean_size": 52.9, "mean_absolute_difference_in_changes_between_members_as_percent_of_their_mean_size": 48.8}}}, {"quantity": "the barrier, as the rise from the reactants to the highest of them, the top and the products, in eV", "methods_and_checks": ["Plane-wave PAW DFT. rev-vdW-DF2 made the structures and vibrations, from starts that learned potentials proposed, and r²SCAN+rVV10, optB88-vdW and RPBE are single points on those structures. optB88-vdW is close kin to rev-vdW-DF2, so their agreement shows little, and RPBE has no dispersion, so it binds large fragments too weakly. A star marks what is adsorbed. Each fragment is alone in its cell on a clean face, where a film that grows is crowded and rough. Energies are electronic, with no zero-point energy unless they say so. Against 15 barriers of small molecules on Ru, Rh, Ir and NiAl, derived from measurements (three are those of functionals that match molecular beams, one of them RPBE), the mean absolute error was 0.41 eV (46% of the mean size) in rev-vdW-DF2, 0.50 (55%) in r²SCAN+rVV10, 0.35 (39%) in optB88-vdW and 0.16 (18%) in RPBE. On average rev-vdW-DF2 put the 7 from the gas 0.56 eV (77%) too low, the 5 splittings on the surface 0.29 eV (31%) too low and the 3 recombinations 0.28 eV (22%) too high. In rev-vdW-DF2, 29 differences between them of over 0.2 eV (0.87 on average) were 58% off, and 86% had the right sign. So rev-vdW-DF2 missed our pass mark (0.2 eV and 25%, with differences under 50% off and 85% right in sign). RPBE met it. Trends between faces are barely tested. No measured case had a halogen, a precursor or a large ligand, or was on Mo or a silicide. In all 26 whole reactions that were checked against tabulated enthalpies (of metal halides, carbonyls and RuO₄), all four methods put the way from the gaseous precursor to the film too far uphill, by a mean 1.6 to 1.9 eV a molecule (47% to 57% of the mean size). Their spread doesn't show this error, and how it's shared among the steps is unknown."], "members": [{"member": "Ir(100)", "note": "In DFT a rough band between a minimum of the reactants and one of the products showed no saddle above both, so the top is the highest minimum on it. ", "rev-vdW-DF2": 1.41, "r²SCAN+rVV10": 1.48, "optB88-vdW": 1.33, "RPBE": 1.71}, {"member": "Ir(111)", "note": "On the lowest proposed path DFT couldn't converge this step's saddle, so the barrier is only an estimate, which may be too high or too low.", "r²SCAN+rVV10": 2.79, "optB88-vdW": 2.43, "RPBE": 2.47}, {"member": "Ir(211)", "note": "On the lowest proposed path DFT couldn't converge this step's saddle, so the barrier is only an estimate, which may be too high or too low.", "rev-vdW-DF2": 1.33, "r²SCAN+rVV10": 1.35, "optB88-vdW": 1.29, "RPBE": 1.3}, {"member": "IrAl(110)", "r²SCAN+rVV10": 2.6, "RPBE": 2.74}, {"member": "IrSi(011)", "note": "On the lowest proposed path DFT couldn't converge this step's saddle, so the barrier is only an estimate, which may be too high or too low.", "rev-vdW-DF2": 2.61, "r²SCAN+rVV10": 2.96, "optB88-vdW": 2.31, "RPBE": 2.24}]}]}